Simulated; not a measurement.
{"material": "amorphous W₆₈Zr₃₂", "nominal_atomic_percent": {"W": 68.0, "Zr": 32.0}, "how_its_cells_were_made": "The learned potential PET-MAD-S 1.6 cooled 6 melts of about 100 atoms (starting temperature 2600 to 3100 K) at 21 to 24 K/ps, with its pressure corrected to DFT's, to 45% of their starting temperature, and then to 300 K in a few ps. VASP, in r²SCAN at one k-point, without spin, then relaxed each glass's atoms and volume at 0 K. So fast a quench leaves more disorder than a real glass has, and the composition may really crystallise or unmix.", "cell": "Number 4 of 5. One cell's values scatter about the glass's.", "atoms_in_the_cell": {"W": 68, "Zr": 32}, "structure": {"method": "A learned potential's quench, relaxed in r²SCAN by VASP.", "cubic_cell_side_angstrom": 12.284, "positions_angstrom": {"W": [[8.05, 11.86, 5.45], [7.28, 0.97, 10.65], [2.37, 6.98, 1.31], [6.4, 9.0, 10.61], [9.25, 7.23, 4.01], [9.64, 8.89, 1.94], [11.71, 2.78, 5.49], [7.33, 6.51, 10.08], [4.95, 5.44, 4.69], [12.17, 1.64, 9.85], [3.58, 9.26, 11.14], [2.76, 9.91, 6.51], [8.06, 4.16, 8.9], [0.33, 5.18, 5.81], [2.88, 5.19, 6.64], [9.83, 6.3, 1.35], [8.6, 6.27, 7.58], [2.93, 7.53, 3.84], [7.78, 10.53, 0.43], [5.59, 11.31, 11.37], [4.76, 0.78, 9.44], [1.6, 9.43, 9.03], [9.04, 8.22, 11.52], [9.83, 11.08, 7.48], [11.76, 10.37, 2.34], [4.66, 3.09, 5.5], [10.26, 9.66, 4.58], [11.79, 11.4, 9.77], [2.71, 2.3, 10.47], [6.38, 8.08, 8.06], [8.89, 8.61, 8.91], [1.47, 11.99, 2.79], [10.99, 4.74, 3.4], [4.37, 7.73, 6.23], [9.23, 1.76, 6.49], [2.68, 11.88, 10.8], [9.51, 1.07, 9.05], [5.95, 9.83, 5.92], [7.24, 3.91, 5.69], [3.84, 2.79, 8.0], [8.91, 10.85, 10.31], [2.99, 4.85, 9.56], [1.52, 7.55, 6.17], [4.84, 5.96, 1.98], [6.71, 1.61, 4.49], [9.26, 3.15, 10.83], [10.2, 3.75, 0.95], [8.4, 9.07, 6.32], [11.35, 8.82, 9.9], [1.91, 9.37, 2.08], [0.03, 10.47, 7.07], [9.73, 5.0, 5.56], [7.1, 6.89, 5.59], [5.57, 7.76, 3.73], [3.39, 1.31, 3.59], [2.49, 2.02, 1.22], [11.72, 7.9, 0.46], [1.64, 0.0, 5.33], [0.87, 9.78, 4.64], [11.78, 0.96, 7.43], [10.62, 10.47, 12.22], [3.35, 7.35, 8.61], [7.78, 5.07, 12.21], [2.06, 2.54, 5.74], [3.4, 11.53, 1.01], [0.18, 5.32, 1.15], [1.22, 3.31, 8.11], [4.62, 1.39, 0.01]], "Zr": [[6.67, 2.01, 7.74], [7.08, 11.23, 8.32], [11.01, 7.85, 6.71], [3.9, 10.47, 3.93], [5.55, 5.22, 7.82], [4.82, 9.1, 1.29], [6.01, 12.21, 2.2], [11.15, 0.01, 4.84], [3.15, 4.46, 0.25], [10.73, 3.83, 8.12], [2.1, 0.22, 8.16], [0.19, 2.3, 2.78], [1.5, 6.9, 11.0], [7.39, 9.73, 3.42], [9.27, 11.85, 2.57], [0.42, 0.44, 0.25], [12.2, 7.31, 3.38], [5.71, 3.53, 10.62], [4.56, 0.27, 6.22], [10.41, 5.99, 10.61], [1.04, 9.91, 11.87], [4.38, 10.22, 8.61], [9.9, 0.85, 12.06], [2.3, 4.63, 3.47], [7.51, 2.32, 0.9], [4.72, 6.62, 11.21], [0.3, 3.85, 11.12], [7.13, 7.52, 1.13], [7.66, 5.06, 3.03], [9.27, 2.47, 3.66], [5.19, 3.19, 2.57], [0.54, 6.26, 8.49]]}}, "density": {"method": "The volume that VASP's r²SCAN gave after the learned potential's quench.", "known_error": "Against 31 measured amorphous metals it was 3% high on average, and its root-mean-square error in a change was 9%.", "g_per_cm3": 13.8}, "resistivity": {"method": "Calculated by the Kubo–Greenwood formula, in r²SCAN without spin, by our plane-wave PAW DFT code, at 500 eV on a shifted 3×3×3 mesh. The formula's delta function is broadened to a half-width of 0.1 eV at 1/e of its height. The conductivity is averaged over the axes. The structure is VASP's relaxed one, with no thermal motion, so the temperature enters only by the Fermi function. Spin–orbit coupling, localisation beyond the cell, and a real sample's impurities, voids and surfaces are left out.", "known_error": "It narrowly missed our bar on 93 measured amorphous metals with under 40% of Mn, Fe and Co. It was about 10% low on average, and the root-mean-square error of the logarithm was 26% (32% among films), against 53% for one constant. By a split made afterwards, the 71 that are based on transition metals give 21% against 28%, with 83% of clearly different pairs in the right order, where our bar is 85%. All ten that measure over 300 µΩ cm came out at 0.4 to 0.7 of that. Only one of the 93 held nitrogen, and none was a boride or phosphide of an early transition metal.", "cautions": ["Some of these results are doubtful; see the notes after them."], "at_300_k_microohm_cm": 150.0, "at_other_broadenings_microohm_cm": {"0.05 eV": 156.0, "0.2 eV": 146.0, "0.4 eV": 140.0}, "notes_on_the_results": {"cautions": ["In this cell, the program found no broadening at which the conductivity is level at 300 K.", "Among the checked alloys that were calculated at 100 to 200 µΩ cm, one constant did as well as this method (22%), so a small difference from another such alloy may not be real."]}}, "density_of_states": {"method": "Our sums over the same levels, in r²SCAN without spin, by our plane-wave PAW DFT code, each broadened by exp(−x²/s²) with s = 0.15 eV, and counting both spins.", "known_error": "It wasn't checked against measurements. A measured Sommerfeld coefficient is larger than the bare one, by the electrons' coupling to vibrations and spins.", "at_the_fermi_level_per_ev_and_atom": 0.81}, "run_times": ["r²SCAN ground state and Kubo–Greenwood sums in our DFT code (100 atoms): 423 s on 16 vCPUs (AMD EPYC)."]}